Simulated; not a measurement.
{"formula": "Hf2NiGe", "space_group": "P2_1/m", "property": "electric field gradients and quadrupole couplings", "method": {"name": "r²SCAN", "program": "our DFT code", "known_error": "In our tests on 74 crystals, 83 quadrupole couplings of various elements lay typically 10% from the measured ones, and within 25% four times in five, though small ones can be far off."}, "notes": ["The gradients are for atoms at rest. Vzz is the tensor's principal value of largest size. A coupling is the size of eQVzz/h, for the isotope's tabulated quadrupole moment Q (Stone, IAEA, INDC(NDS)-0833, 2021). A site's number counts its element's sites in the structure's order.", "Spin–orbit coupling is left out, which can move the gradients at and beside Hf. In our tests it moved some heavy elements' by next to nothing, and Bi's in Bi₂Se₃ by over half.", "The gradient at Ni is less sure than the known error says. In our repeats of gradients over 0.3 × 10²¹ V/m² that passed our other checks, our DFT code's and VASP's sizes differed by over a quarter at 17 of 48 sites of Ni and 12 of 44 of Ir, against 4% of all others."], "caution": "Some of these results are doubtful; see the notes after them.", "structure": {"cell": {"a": 5.317, "b": 3.686, "c": 7.507, "beta": 109.8}, "sites": [["Hf", "2e", 0.1966, 0.25, 0.4159], ["Hf", "2e", 0.7308, 0.25, 0.9377], ["Ni", "2e", 0.1356, 0.25, 0.7952], ["Ge", "2e", 0.6313, 0.25, 0.2915]], "relaxed_in": "r²SCAN", "starting_structure": "a calculated one from the Alexandria database"}, "values": {"sites": {"Hf1": {"Vzz_1e21_V_per_m2": 2.73, "asymmetry": 0.46, "isotope": "177Hf", "quadrupole_coupling_size_MHz": 222, "highest_NQR_line_MHz": 46.6}, "Hf2": {"Vzz_1e21_V_per_m2": -9.74, "asymmetry": 0.42, "isotope": "177Hf", "quadrupole_coupling_size_MHz": 793, "highest_NQR_line_MHz": 167}, "Ni": {"Vzz_1e21_V_per_m2": -2.05, "asymmetry": 0.45, "isotope": "61Ni", "quadrupole_coupling_size_MHz": 8.05, "highest_NQR_line_MHz": 4.16}, "Ge": {"Vzz_1e21_V_per_m2": -1.92, "asymmetry": 0.23, "Vzz_axis": "at 55° to its shortest bond (to Ni)", "isotope": "73Ge", "quadrupole_coupling_size_MHz": 9.1, "highest_NQR_line_MHz": 1.51}}}, "ground_state": {"method": "r²SCAN", "program": "our DFT code", "energy_above_hull_meV_per_atom": 39, "magnetic_order": "none"}, "notes_on_the_results": {"notes": ["By Löwdin's projections, Ge's p orbital along the axis of Vzz holds 1.14 electrons, and the two across it 1.12 each on average. These counts move charge from anions to cations, so they compare only between sites with like neighbours, and to about 0.03 electron. In our tests an imbalance of under 0.2 electron followed the gradient poorly.", "At Hf1, Hf2 and Ni, a coarser mesh of k-points may change the gradient by up to a quarter, or by 0.04 × 10²¹ V/m² where it is small."]}, "run_times": {"this_property": ["Our DFT code, r²SCAN single point with electric field gradients, 2 runs (8 atoms): 30 s (1,350 k-points) and 58 s (2,816 k-points) on 16 vCPUs (AMD EPYC).", "Our DFT code, r²SCAN single point (8 atoms, 630 k-points): 28 s on 16 vCPUs (AMD EPYC).", "Together these used 31 vCPU-minutes."]}}